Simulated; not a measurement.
{"formula": "Sc2Co5B4", "space_group": "Fmmm", "property": "optical response and colour of a metal", "method": {"name": "r²SCAN", "program": "dft", "known_error": "In our tests on 21 metals, its reflectance near 633 nm missed the measured one by 4 percentage points in the median, but by 19 to 28 in copper, TiN and AuAl₂, and in an earlier test by 38 in VN."}, "notes": ["The spectrum is that of independent particles, without local fields or spin–orbit coupling. The free electrons' damping isn't calculated, but taken as 0.1 eV. The transitions between bands are smeared by 0.1 eV, and their lifetimes, which would smooth peaks and dips, are left out.", "A reflectance is a flat surface's at normal incidence, and the colour is that of its mirror reflection in daylight. They and ε are means over polarisations. The film is free-standing and has that mean ε, and the sunlight is AM1.5G. The sphere is far smaller than the wavelength, and a value for a range is a mean over photon energy.", "The lowest plasmon is taken as the first energy at which ε₁ rises through zero with an ε₂ under 2, or under 5 if that zero is sharp. The strongest peak of energy loss can lie far higher. Over 8 eV ε₁ often grazes zero, so the plasmon can be many eV wide, and another zero could have counted. Its energy hasn't been tested against measurement.", "The remaining notes are on the crystal's structure and ground state.", "r²SCAN puts the magnetic metals Cr, Fe and Co too low in energy beside many of their compounds, so one that has been made can seem unstable, most of all where that element is among its competing phases."], "structure": {"cell": {"a": 4.907, "b": 8.78, "c": 10.549}, "sites": [["Sc", "8i", 0, 0, 0.3598], ["Co", "4a", 0, 0, 0], ["Co", "8e", 0.25, 0.25, 0], ["Co", "8f", 0.25, 0.25, 0.25], ["B", "16m", 0, 0.1499, 0.135]], "relaxed_in": "r²SCAN", "starting_structure": "a calculated one from the Alexandria database"}, "values": {"unscreened_plasma_energy_of_free_electrons_eV": 2.97, "least_unscreened_plasma_energy_over_polarisations_eV": 2.47, "polarisation_of_plasmon_and_onset": "along b", "lowest_plasmon_eV": 16.5, "interband_onset_eV": null, "reflectance_percent": {"450 nm": 47, "550 nm": 48, "633 nm": 55, "650 nm": 55}, "permittivity_at_633_nm": {"ε1": -2.2, "ε2": 18}, "interband_ε2": {"0.5 eV": 33, "0.75 eV": 45, "1 eV": 47, "1.25 eV": 35, "1.5 eV": 27, "2 eV": 17, "3 eV": 11, "5 eV": 8.6}, "plasmonic_quality_−ε1/ε2_at_633_nm": 0.12, "colour_CIELAB": {"L*": 76, "a*": 4, "b*": 4, "C*": 5}, "sunlight_absorbed_by_an_opaque_piece_percent": 44, "daylight_through_a_10_nm_film_percent": 30, "width_of_hyperbolic_range_eV": 0.0, "absorption_of_a_small_sphere_in_water_um2_per_um3": {"400 to 700 nm": 17, "700 to 1350 nm": 4.7}, "mean_interband_ε2_from_800_to_2500_nm": 39}, "ground_state": {"method": "r²SCAN", "program": "dft", "energy_above_hull_meV_per_atom": 32, "magnetic_order": "none"}, "notes_on_the_results": {"notes": ["The free electrons' plasma energy is 2.97 eV (2.5 along a, 3.3 along b and 3.1 along c). The plasmon is given for light polarised along b, where the crystal conducts best. That polarisation's ε₁ first rises through zero at 0.57 eV, but with an ε₂ of 34 that is too damped to count as a plasmon. The lowest zero that is sharp, or has little loss, is the plasmon at 16.50 eV.", "Up to 8 eV, the mean ε₂ of the transitions between bands has a local peak of 52 at 0.9 eV. For light polarised along b, the ε₂ of the transitions between bands is already over 1 at 0.3 eV, the lowest energy that is looked at, so no onset is given. A clear window, in which it stays under 1 just above the plasmon, is looked for only where the plasmon lies under 5 eV.", "At 633 nm, by axis, ε is 0.55 + 19i along a, −3.5 + 16i along b and −3.8 + 20i along c. Depending on the polarisation, it reflects 52% along a, 55% along b and 57% along c, a contrast of 5 points.", "The absorption of a small sphere of it in water has no strong, clear peak between 0.5 and 5 eV, but rises to 46 μm² per μm³ by 5 eV. The sphere's plasmon needs ε₁ near −3.5 and a small ε₂.", "From 0.98 eV to 2.89 eV, ε₁ is negative for one polarisation and positive for another, and that is the widest of several such stretches. But to count as hyperbolic it has to be larger in size than ε₂ in both, and no such range is 0.05 eV wide. Within that stretch it comes nearest at 2.32 eV, where ε is 4.9 + 14i along a, 0.34 + 12i along b and −3.5 + 15i along c."]}, "run_times": {"this_property": ["r²SCAN single point with independent-particle optics (11 atoms, 500 k-points, 250-point k-mesh for the optics, 135 bands, k·p interpolation between the k-points): 1.7 min on 4 vCPUs (AMD EPYC)."]}}